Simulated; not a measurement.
{"formula": "La6In5Ge", "space_group": "Cmmm", "property": "Bader charges", "method": {"name": "r²SCAN, with Bader's analysis of the density", "program": "our DFT code", "known_error": "In our tests on over 100 crystals, our DFT code's and VASP's mean charges of an element differed by 0.01 e in the median, and by about 0.3 e at most, in perchlorates, where our DFT code's match a calculation with all the electrons."}, "notes": ["Sites are numbered by element in the order of the structure's list, and are given only where an element's atoms differ by 0.05 e or more.", "A Bader charge is not an oxidation state: in a salt it's usually smaller, and in an alloy it also counts how the atoms share the space.", "Our own script averages the atoms' charges, and gives any maximum of the density on a bond between two like atoms of a non-metal or metalloid to those atoms.", "Electrons between the atoms, as in an electride, count as an atom's unless the density has a maximum there."], "caution": "The crystal's structure or ground state is in some doubt; see the notes after the results.", "values": {"mean_charges_e": {"La": 1.18, "In": -1.1, "Ge": -1.57}, "charges_of_unlike_sites_e": {"In1": -1.18, "In2": -1.1, "In3": -1.07}, "mean_basin_volumes_Å3": {"La": 25.7, "In": 34.3, "Ge": 33.1}}, "structure": {"cell": {"a": 5.217, "b": 15.738, "c": 8.745}, "sites": [["La", "4k", 0, 0, 0.2661], ["La", "8n", 0, 0.3403, 0.2537], ["In", "2b", 0.5, 0, 0], ["In", "4i", 0, 0.1678, 0], ["In", "4j", 0, 0.1782, 0.5], ["Ge", "2c", 0.5, 0, 0.5]], "relaxed_in": "r²SCAN", "starting_structure": "a calculated one from the Alexandria database"}, "ground_state": {"method": "r²SCAN", "program": "our DFT code", "energy_above_hull_meV_per_atom": 71, "magnetic_order": "none"}, "notes_on_the_results": {"notes": ["The remaining notes are on the crystal's structure and ground state.", "The crystal's relaxation moved far from the starting structure."]}, "run_times": {"this_property": ["Our DFT code, r²SCAN single point with Bader charges (12 atoms, 240 k-points): 17 s on 16 vCPUs (AMD EPYC)."]}}